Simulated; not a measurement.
{"formula": "C6H14O5", "space_group": "P2_1", "property": "relaxed structure and formation energy", "method": {"name": "r²SCAN+rVV10", "program": "dft", "known_error": "On molecular and organic crystals with hydrogen in our tests, none with a Hubbard U, it put 14 formation energies 0.1 eV per atom below their measured enthalpies, and made volumes 5% too small, on average. Its competing phases and elements may have used any of our builds. Put on one zero, their energies agreed within 0.13 meV per atom in nine of ten, but about one magnetic run in fifty ended in another state."}, "notes": ["The hull is built from a list of measured and predicted phases of these elements, in the same method. Most of those were relaxed by a learned potential and then loosely by DFT, which in a few left the potential's cell as it was.", "The formation energy leaves out zero-point energy, which matters with so much hydrogen.", "The cohesive energy is relative to free atoms, and not to free molecules.", "An organic compound can lie far above the hull and still keep, since its bonds change only over high barriers.", "The groups are judged by their atoms' distances, and leave out bonds to metals.", "A label such as C1 counts that element's sites, in the structure's order.", "The formation energy is relative to graphite, H₂ molecules and O₂ molecules.", "In a crystal of molecules, the gap in r²SCAN+rVV10 was typically 35 to 45% narrower than by G₀W₀ in our tests."], "structure": {"cell": {"a": 4.74, "b": 4.731, "c": 16.775, "beta": 94.01}, "sites": [["C", "2a", 0.0802, 0, 0.1321], ["C", "2a", 0.121, 0.8763, 0.2803], ["C", "2a", 0.1621, 0.7742, 0.4282], ["C", "2a", 0.2443, 0.0499, 0.0589], ["C", "2a", 0.2782, 0.9489, 0.2067], ["C", "2a", 0.322, 0.8247, 0.3541], ["H", "2a", -0.0191, 0.0535, 0.2931], ["H", "2a", -0.0061, 0.3719, 0.1804], ["H", "2a", 0.0575, 0.3158, 0.8775], ["H", "2a", 0.0173, 0.9516, 0.4364], ["H", "2a", 0.0352, 0.5813, 0.4214], ["H", "2a", 0.1002, 0.0776, 0.006], ["H", "2a", 0.2063, 0.1233, 0.706], ["H", "2a", 0.3772, 0.2379, 0.0669], ["H", "2a", 0.3808, 0.8691, 0.0485], ["H", "2a", 0.4173, 0.7707, 0.1942], ["H", "2a", 0.4532, 0.9157, 0.5067], ["H", "2a", 0.3939, 0.7002, 0.8074], ["H", "2a", 0.4076, 0.4524, 0.3061], ["H", "2a", 0.4592, 1.0089, 0.3646], ["O", "2a", 0.0391, 0.1287, 0.7384], ["O", "2a", 0.103, 0.7353, 0.8558], ["O", "2a", 0.3499, 0.7369, 0.4974], ["O", "2a", 0.4398, 0.1954, 0.2252], ["O", "2a", 0.4951, 0.0903, 0.6582]], "relaxed_in": "r²SCAN+rVV10", "before_relaxation": {"source": "a measured one from the Crystallography Open Database", "space_group": "P2_1", "cell": {"a": 4.849, "b": 4.883, "c": 16.835, "beta": 92.86}, "sites": [["C", "2a", 0.0946, 0, 0.1349], ["C", "2a", 0.1328, 0.8695, 0.2817], ["C", "2a", 0.1698, 0.7636, 0.4286], ["C", "2a", 0.255, 0.0535, 0.0607], ["C", "2a", 0.2866, 0.9453, 0.2077], ["C", "2a", 0.3283, 0.8172, 0.3543], ["H", "2a", 0.0071, 0.0164, 0.2945], ["H", "2a", 0.0121, 0.3124, 0.1789], ["H", "2a", 0.0237, 0.3371, 0.8747], ["H", "2a", 0.0415, 0.9171, 0.4363], ["H", "2a", 0.0642, 0.5941, 0.4193], ["H", "2a", 0.1272, 0.0574, 0.0138], ["H", "2a", 0.1723, 0.1461, 0.7141], ["H", "2a", 0.3493, 0.2287, 0.0674], ["H", "2a", 0.39, 0.9111, 0.055], ["H", "2a", 0.4082, 0.7939, 0.1971], ["H", "2a", 0.4076, 0.8877, 0.4992], ["H", "2a", 0.4263, 0.6502, 0.8011], ["H", "2a", 0.4415, 0.4768, 0.3087], ["H", "2a", 0.4485, 0.9773, 0.367], ["O", "2a", 0.0221, 0.129, 0.7376], ["O", "2a", 0.0883, 0.7243, 0.8512], ["O", "2a", 0.3526, 0.724, 0.4976], ["O", "2a", 0.443, 0.1869, 0.2273], ["O", "2a", 0.4906, 0.0923, 0.6597]]}}, "values": {"formation_energy_eV_per_atom": -0.535, "energy_above_hull_meV_per_atom": 156, "cohesive_energy_eV_per_atom": 4.26, "band_gap_eV": 5.91, "gap_is_direct": false, "least_direct_gap_eV": 5.98, "density_g_per_cm3": 1.47, "volume_Å3_per_atom": 7.51, "magnetic_order": "none", "covalent_groups_of_non_metals_per_formula_unit": {"C6H14O5": 1}, "dimensions_of_bonding": 0, "is_polar": true, "nearest_neighbours_Å": {"H–O": 0.98, "C–H": 1.09}, "neighbours": {"C1, C2, C5 and C6": "1 H at 1.09 to 1.10 Å, 1 O at 1.42 to 1.44 Å and 2 C at 1.52 to 1.53 Å", "C3": "2 H at 1.09 and 1.10 Å (108° apart), 1 O at 1.42 Å and 1 C at 1.52 Å (O–C–C 112°)", "C4": "3 H at 1.09 Å and 1 C at 1.52 Å", "H1, H3, H4, H5, H6, H8, H9, H10 and H14": "1 C at 1.09 to 1.10 Å", "H2, H11 and H13": "1 O at 0.98 Å, facing 1 O at 1.79 to 1.84 Å (O–H···O 146 to 168°)", "H7 and H12": "1 O at 0.99 Å, facing 1 O at 1.64 to 1.66 Å (O–H···O 174°)", "O1, O2, O3, O4 and O5": "1 H at 0.98 to 0.99 Å and 1 C at 1.42 to 1.44 Å"}, "lowest_mixture_of_other_formulas": [{"formula": "H2O", "space_group": "R-3", "share_of_atoms": 0.6, "formation_energy_eV_per_atom": -1.067, "structure_is_from": "the Materials Project"}, {"formula": "CH4", "space_group": "I-43m", "share_of_atoms": 0.2, "formation_energy_eV_per_atom": -0.258, "structure_is_from": "the Materials Project"}, {"formula": "C", "share_of_atoms": 0.2}], "energy_above_that_mixture_meV_per_atom": 156}, "measured": ["Measured at 150 K: a = 4.849 Å, b = 4.883 Å, c = 16.835 Å and β = 92.86° (Jenkinson et al., Acta Crystallographica E, 2008; COD 2219092). The relaxed volume is 5.7% smaller. In the measured cell, the relaxed fractional coordinates put every atom but H within 0.11 Å of its measured place, and every H within 0.30 Å. A measured place of H is often rough, above all where it was found with X-rays, which hardly see H and put it too near the atom that it is bonded to.", "Measured: volume 7.96 Å³/atom (150 K, diffraction)."], "notes_on_the_results": {"notes": ["DFT reaches this structure both by itself and after a learned potential has taken the relaxation's first steps. No distortion of lower symmetry was looked for, except any that an order of spins or orbitals brings, so the crystal may be unstable against one.", "Its volume ends 6% smaller than in the measured structure from which it began. The calculation leaves out thermal and zero-point expansion.", "The strongest bonds, judged by their lengths, form separate C₆H₁₄O₅ groups, and the shortest contact between those is H–O at 1.64 Å. Between atoms other than H it is O–O at 2.63 Å.", "Another structure of this formula, a measured one (COD 2014866) in space group C2, made of separate C₆H₁₂O₄ and H₂O groups, lies 33 meV per atom below the crystal. That structure has a formation energy of −0.569 eV per atom and 7.5 Å³ per atom, and is listed with 25 atoms in its primitive cell. On its own mesh of k-points, that structure's gap is 6.2 eV in r²SCAN+rVV10.", "The relaxed crystal is itself among the listed phases, and the Materials Project or the COD lists a sample in its space group.", "No moments survive from a start with parallel spins.", "The band gap is indirect, from a point near k = (0, 0.36, 0) to a point near k = (0.13, 0, −0.27). The least direct gap lies at a point near k = (0.13, 0, −0.27). Here k is in the reciprocal axes of the conventional cell."]}, "run_times": {"relaxation_and_ground_state": ["The learned potential PET-MAD, first guess at the structure, which DFT may not use (50 atoms): 25 s on 4 vCPUs (AMD EPYC).", "r²SCAN+rVV10 single point, 2 runs (50 atoms, 24 k-points, spin-polarised): 11 to 24 s each on 16 vCPUs.", "r²SCAN+rVV10 relaxation, 4 runs (50 atoms): from 13 s (18 k-points, 4 steps) to 62 s (24 k-points, 11 steps) on 16 vCPUs, summing to 2.2 min.", "r²SCAN+rVV10 single point with band energies, 3 runs (50 atoms, 24 k-points): from 10 s (bands at 11 k-points) to 26 s (bands at 65 k-points) on 16 vCPUs (Intel Xeon), summing to 48 s.", "Together these used 59 vCPU-minutes."]}}